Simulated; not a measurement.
{"material": "amorphous SiO₂/largely crystalline HfO₂ with an oxide layer of 75% Nd and 25% Mo", "family": "dipole layers between amorphous silica and largely crystalline hafnia", "design": {"dopant": "Nd", "codopant": "Mo", "share": 25}, "added_cations_1e14_per_cm2": {"Mo": 1.81, "Nd": 5.44}, "method": "Learned potentials made this structure. NEP89 quenched the two films, and PET-MAD relaxed them, and then, with every mass set to 25 u, melted the middle of the stack at 5000 K, held it at 3200 K for 4.5 ps, cooled it to 1400 K in 9 ps and then to 100 K, and relaxed it. r²SCAN in our DFT code at 500 eV (PAW, Γ point, dipole correction) then relaxed it for up to 12 steps, towards 0.12 eV/Å. Atoms tagged 0 stayed where the potentials put them, and those tagged 2 moved as one body. The undoped stacks' and crystalline oxides' values were calculated beforehand in our DFT code, with the same PAW files. A threshold shift is the vacuum step of a blank, which is the same stack with a layer of HfO₂, less this stack's. The learned potential is poor for open 4f shells, so it melted La in place of Nd, and only the DFT relaxation tells the two apart. There Nd is trivalent, with its 4f electrons held in the core, so their levels are left out of the gap.", "check_against_measurements": "This method missed its check: for six elements, differences between mean shifts were 0.32 V off, where 0.25 was allowed and predicting no change gives 0.44. That supports a large change's direction, and not its size. The other quantities are unchecked. No measured shift was compared for Mo. No measured shift was compared for Nd.", "limits": "There is no silicon channel, gate metal or fixed charge, and the layer was put at the interface by hand. The potentials have no explicit long-range electrostatics. PET-MAD's energies favour large dipoles more than r²SCAN's do, so it probably exaggerates differences between layers. The slab's free faces can set its gap. The melt's height is fixed by an assumed volume for each oxide, which the added thickness mostly repeats.", "note": "This is one small glass. Its step scatters from glass to glass by 0.6 to 1.2 V, depending on the layer, so only the mean of many is a prediction. A state's shares are as our DFT code divides it among the atoms, and another division would give other shares.", "caution": "Some of these results are doubtful; see the notes after them.", "zero_of_the_shifts": "The blank only adds HfO₂ to HfO₂, which should shift nothing, yet its vacuum step lies 0.26 ± 0.05 V from that of the stack with no layer, for an unknown cause. So the zero of these shifts is unsure by about that much, and those from the blank were mostly more negative than the measured ones.", "threshold_shift_of_all_cells_V": {"mean": -0.444, "standard_error": 0.076, "cells": 126, "mean_from_the_stack_with_no_layer": -0.181}, "r2SCAN": {"vacuum_step_hafnia_less_silica_eV": -0.108, "slab_gap_eV": 2.949, "highest_filled_state_shares": {"O": 0.96, "Si": 0.01, "Hf": 0.02, "Nd": 0.01, "Mo": 0.0}, "lowest_empty_state_shares": {"O": 0.39, "Si": 0.0, "Hf": 0.02, "Nd": 0.04, "Mo": 0.55}, "threshold_shift_V": -1.231, "largest_force_left_eV_per_angstrom": 0.089, "dopants": {"Mo": {"effective_coordination_number": 4.14, "oxygen_bond_angstrom": 1.791, "share_of_its_oxygens_on_Si": 0.0, "share_of_its_oxygens_on_Hf": 0.33}, "Nd": {"effective_coordination_number": 5.79, "oxygen_bond_angstrom": 2.402, "share_of_its_oxygens_on_Si": 0.45, "share_of_its_oxygens_on_Hf": 0.42}}, "Si_O_Si_bridges": 42, "oxygens_on_one_Si": 11, "O_O_bonds": 0}, "structure_from_the_learned_potentials": {"cell_angstrom": [10.5, 10.5, 30.0], "elements": "O Si O O O O Si O O O Si O O O Si O O Si O Si O Si O O O Si O Si Si O Si Si O O O O Si O O O O O Si O O O O O Si Si Si Si O O O O O O O O Si O O Si Si Si O O Si O Si O Hf O O O Hf Hf Hf O O O Hf Hf O O O Hf Hf O O Hf O O O O Hf O O Hf Hf Hf O O O O O O Hf O Hf O O O O O Hf O Hf Hf O Hf O Hf O O O O O O Hf O Hf O O O O O Hf Hf O O O O O O O Nd Mo Mo O Nd O Nd Nd O O O O Nd O O Nd O O O O", "tags": "10101111011001011011101010001011110111000010000100101010010000010110110022222221112212211212111112211222112221112121212121212121221122121211121111111111111111111111111", "positions_angstrom": [[5.756, 1.5, 12.885], [9.276, 6.598, 8.853], [1.416, 10.172, 10.462], [2.996, 5.014, 5.136], [7.896, 1.962, 11.279], [8.217, 8.096, 11.92], [7.966, 5.596, 16.478], [10.384, 0.361, 12.606], [1.563, 6.036, 6.867], [8.637, 6.151, 10.255], [0.153, 0.545, 11.057], [9.256, 2.443, 7.42], [2.486, 1.594, 8.86], [0.261, 9.325, 17.587], [8.118, 1.306, 7.309], [9.391, 0.263, 10.086], [3.717, 0.479, 14.037], [5.619, 5.34, 8.407], [3.756, 0.692, 11.247], [2.872, 0.194, 10.039], [7.549, 3.526, 13.387], [3.418, 9.474, 7.39], [3.425, 2.773, 12.688], [8.483, 7.932, 8.334], [3.456, 9.531, 17.388], [4.455, 5.193, 5.839], [5.246, 6.572, 5.476], [1.819, 4.564, 6.203], [9.458, 0.319, 13.986], [4.248, 5.209, 7.496], [4.112, 1.335, 12.762], [1.574, 2.9, 9.789], [4.112, 5.244, 12.212], [4.658, 6.279, 17.049], [0.328, 7.123, 8.799], [6.619, 6.005, 12.048], [7.219, 9.283, 12.352], [1.193, 4.695, 16.228], [0.644, 3.569, 8.707], [4.739, 2.2, 7.553], [10.146, 8.079, 6.425], [4.772, 8.794, 6.814], [8.228, 6.49, 11.803], [6.522, 4.073, 7.888], [7.016, 1.912, 6.275], [3.622, 9.763, 8.993], [6.17, 6.789, 7.935], [6.94, 10.091, 10.924], [5.922, 2.996, 6.797], [5.887, 7.631, 6.561], [7.825, 0.756, 10.215], [8.675, 8.676, 6.909], [2.982, 2.514, 17.044], [8.685, 10.321, 6.958], [0.722, 2.072, 10.851], [0.257, 4.085, 6.1], [2.465, 3.141, 6.724], [9.201, 5.822, 12.82], [2.119, 8.528, 7.243], [7.323, 1.287, 8.724], [10.026, 3.853, 7.554], [3.101, 0.407, 6.657], [5.366, 3.873, 5.537], [5.502, 5.042, 11.368], [0.922, 7.451, 7.306], [6.834, 2.64, 12.324], [5.884, 3.504, 11.294], [9.201, 5.213, 7.954], [2.815, 4.161, 12.157], [5.188, 5.535, 9.898], [3.167, 1.871, 7.405], [7.318, 8.254, 6.071], [9.704, 2.426, 23.335], [8.349, 9.43, 24.795], [3.099, 5.926, 24.805], [8.349, 5.926, 24.796], [9.717, 5.925, 23.328], [7.048, 4.173, 24.434], [9.717, 9.427, 23.326], [10.375, 2.056, 17.345], [1.686, 9.554, 21.051], [7.693, 0.381, 16.171], [1.802, 7.676, 24.435], [7.054, 7.676, 24.426], [1.305, 7.514, 19.693], [8.291, 0.69, 22.845], [5.899, 2.428, 24.863], [0.364, 2.424, 19.404], [8.154, 7.49, 20.701], [3.041, 4.168, 22.854], [1.692, 4.188, 19.281], [1.794, 0.678, 24.442], [5.968, 8.754, 13.207], [4.242, 9.436, 21.067], [9.472, 5.938, 21.196], [1.979, 7.18, 16.863], [5.277, 9.469, 18.944], [0.647, 2.426, 24.864], [5.57, 4.174, 23.05], [5.652, 2.277, 19.304], [3.124, 4.016, 20.663], [4.465, 5.926, 23.332], [0.321, 4.174, 23.052], [5.909, 5.931, 24.855], [4.263, 0.814, 19.093], [6.961, 5.64, 20.559], [3.053, 7.678, 22.85], [5.569, 0.68, 23.05], [4.452, 2.428, 23.341], [4.732, 4.165, 19.286], [2.888, 0.699, 20.664], [3.849, 5.958, 21.1], [5.91, 9.425, 24.856], [1.513, 4.627, 12.875], [5.58, 7.678, 23.038], [9.583, 2.453, 21.207], [7.048, 0.679, 24.433], [4.309, 2.377, 21.178], [4.464, 9.428, 23.334], [0.224, 9.401, 19.57], [3.09, 2.429, 24.823], [2.917, 7.842, 20.761], [8.292, 4.167, 22.846], [8.375, 4.212, 20.718], [0.658, 5.93, 24.859], [9.176, 9.39, 21.197], [3.098, 9.429, 24.806], [1.537, 0.656, 19.067], [0.321, 0.68, 23.051], [3.04, 0.69, 22.855], [5.587, 6.061, 19.049], [6.028, 8.984, 17.188], [1.796, 4.173, 24.441], [8.341, 2.428, 24.814], [7.123, 5.628, 17.872], [0.331, 7.677, 23.042], [6.871, 2.452, 17.804], [8.304, 7.678, 22.841], [8.209, 0.821, 20.772], [8.492, 2.141, 16.64], [1.787, 2.379, 20.953], [0.657, 9.424, 24.857], [9.468, 3.973, 19.084], [9.319, 1.804, 14.625], [6.668, 0.241, 19.694], [1.571, 2.41, 14.758], [9.523, 0.675, 19.354], [9.915, 4.069, 13.956], [3.582, 7.765, 16.895], [2.464, 3.568, 15.739], [7.161, 6.44, 15.351], [8.691, 8.777, 16.743], [2.611, 3.867, 10.498], [1.474, 0.435, 16.504], [5.66, 10.179, 15.11], [6.414, 7.935, 19.8], [10.153, 9.848, 15.051], [3.861, 4.409, 14.982], [9.197, 7.909, 19.089], [5.244, 6.259, 14.364], [9.333, 6.458, 16.631], [8.0, 10.264, 13.428], [0.324, 5.896, 18.321], [8.415, 4.097, 16.011], [4.048, 7.649, 18.992], [7.076, 2.613, 20.688], [4.038, 8.105, 15.177]]}, "structure_after_r2SCAN": {"cell_angstrom": [10.5, 10.5, 30.0], "elements": "O Si O O O O Si O O O Si O O O Si O O Si O Si O Si O O O Si O Si Si O Si Si O O O O Si O O O O O Si O O O O O Si Si Si Si O O O O O O O O Si O O Si Si Si O O Si O Si O Hf O O O Hf Hf Hf O O O Hf Hf O O O Hf Hf O O Hf O O O O Hf O O Hf Hf Hf O O O O O O Hf O Hf O O O O O Hf O Hf Hf O Hf O Hf O O O O O O Hf O Hf O O O O O Hf Hf O O O O O O O Nd Mo Mo O Nd O Nd Nd O O O O Nd O O Nd O O O O", "tags": "10101111011001011011101010001011110111000010000100101010010000010110110022222221112212211212111112211222112221112121212121212121221122121211121111111111111111111111111", "positions_angstrom": [[5.792, 1.472, 12.833], [9.276, 6.598, 8.853], [1.412, 10.144, 10.394], [2.996, 5.014, 5.136], [7.937, 1.936, 11.268], [8.266, 8.065, 11.876], [8.024, 5.637, 16.295], [10.374, 0.286, 12.514], [1.563, 6.036, 6.867], [8.613, 6.122, 10.225], [0.155, 0.519, 10.985], [9.256, 2.443, 7.42], [2.486, 1.594, 8.86], [0.373, 9.31, 17.426], [8.118, 1.306, 7.309], [9.408, 0.268, 9.988], [3.783, 0.491, 14.079], [5.619, 5.34, 8.407], [3.751, 0.63, 11.275], [2.878, 0.177, 10.051], [7.544, 3.546, 13.348], [3.418, 9.474, 7.39], [3.47, 2.742, 12.636], [8.483, 7.932, 8.334], [3.478, 9.569, 17.161], [4.455, 5.193, 5.839], [5.246, 6.572, 5.476], [1.819, 4.564, 6.203], [9.466, 0.32, 13.898], [4.248, 5.209, 7.496], [4.148, 1.309, 12.771], [1.58, 2.905, 9.791], [4.158, 5.206, 12.218], [4.731, 6.309, 16.856], [0.328, 7.123, 8.799], [6.651, 5.983, 12.043], [7.247, 9.238, 12.285], [1.072, 4.698, 16.024], [0.644, 3.569, 8.707], [4.739, 2.2, 7.553], [10.146, 8.079, 6.425], [4.772, 8.794, 6.814], [8.257, 6.455, 11.796], [6.522, 4.073, 7.888], [7.016, 1.912, 6.275], [3.622, 9.763, 8.993], [6.17, 6.789, 7.935], [6.975, 10.056, 10.864], [5.922, 2.996, 6.797], [5.887, 7.631, 6.561], [7.847, 0.743, 10.196], [8.675, 8.676, 6.909], [2.867, 2.556, 16.972], [8.685, 10.321, 6.958], [0.729, 2.05, 10.824], [0.257, 4.085, 6.1], [2.465, 3.141, 6.724], [9.289, 5.792, 12.748], [2.119, 8.528, 7.243], [7.323, 1.287, 8.724], [10.026, 3.853, 7.554], [3.101, 0.407, 6.657], [5.366, 3.873, 5.537], [5.544, 5.021, 11.361], [0.922, 7.451, 7.306], [6.86, 2.631, 12.294], [5.929, 3.484, 11.229], [9.201, 5.213, 7.954], [2.852, 4.14, 12.157], [5.196, 5.53, 9.897], [3.167, 1.871, 7.405], [7.318, 8.254, 6.071], [9.777, 2.468, 23.12], [8.422, 9.472, 24.58], [3.171, 5.968, 24.59], [8.422, 5.968, 24.582], [9.79, 5.967, 23.113], [7.12, 4.216, 24.219], [9.789, 9.47, 23.111], [10.419, 2.054, 17.141], [1.773, 9.594, 20.85], [7.752, 0.367, 16.032], [1.875, 7.718, 24.22], [7.127, 7.719, 24.211], [1.352, 7.529, 19.528], [8.363, 0.732, 22.63], [5.972, 2.47, 24.648], [0.439, 2.492, 19.184], [8.218, 7.517, 20.498], [3.113, 4.211, 22.639], [1.738, 4.297, 19.092], [1.867, 0.72, 24.227], [5.97, 8.724, 13.093], [4.317, 9.476, 20.848], [9.551, 5.977, 20.981], [2.043, 7.144, 16.714], [5.348, 9.505, 18.774], [0.719, 2.468, 24.649], [5.642, 4.216, 22.835], [5.716, 2.32, 19.114], [3.194, 4.077, 20.438], [4.537, 5.969, 23.117], [0.394, 4.216, 22.837], [5.982, 5.974, 24.64], [4.333, 0.85, 18.88], [7.044, 5.675, 20.338], [3.126, 7.721, 22.636], [5.641, 0.722, 22.835], [4.525, 2.47, 23.126], [4.794, 4.204, 19.08], [2.963, 0.747, 20.449], [3.94, 6.003, 20.898], [5.983, 9.467, 24.641], [1.562, 4.61, 12.89], [5.652, 7.72, 22.823], [9.674, 2.496, 20.98], [7.12, 0.721, 24.218], [4.379, 2.42, 20.968], [4.537, 9.47, 23.119], [0.303, 9.435, 19.394], [3.163, 2.471, 24.608], [2.982, 7.872, 20.555], [8.364, 4.21, 22.631], [8.458, 4.257, 20.499], [0.73, 5.972, 24.644], [9.261, 9.43, 20.988], [3.171, 9.472, 24.591], [1.594, 0.688, 18.872], [0.393, 0.723, 22.836], [3.112, 0.732, 22.64], [5.65, 6.103, 18.842], [6.065, 8.97, 17.009], [1.869, 4.216, 24.226], [8.414, 2.47, 24.599], [7.18, 5.646, 17.684], [0.404, 7.719, 22.827], [6.895, 2.5, 17.589], [8.377, 7.721, 22.626], [8.287, 0.863, 20.555], [8.527, 2.145, 16.468], [1.869, 2.433, 20.712], [0.729, 9.466, 24.642], [9.549, 4.042, 18.858], [9.31, 1.836, 14.436], [6.737, 0.279, 19.501], [1.564, 2.369, 14.629], [9.575, 0.712, 19.127], [9.964, 4.076, 13.942], [3.628, 7.796, 16.717], [2.392, 3.571, 15.623], [7.204, 6.401, 15.137], [8.824, 8.816, 16.613], [2.611, 3.879, 10.492], [1.538, 0.463, 16.387], [5.748, 10.084, 14.974], [6.47, 7.966, 19.617], [10.219, 9.91, 14.973], [3.83, 4.382, 14.925], [9.252, 7.94, 18.881], [5.212, 6.193, 14.343], [9.365, 6.538, 16.458], [8.009, 10.212, 13.382], [0.372, 5.97, 18.131], [8.532, 4.137, 15.884], [4.098, 7.697, 18.784], [7.167, 2.656, 20.461], [4.088, 8.09, 14.988]]}, "notes_on_the_results": {"known_limit": "Where our DFT code holds a lanthanide's 4f shell in the core, it uses pslibrary's PAW files with an added f projector. That projector was set by agreement with VASP, so a repeat in VASP isn't wholly independent. "}, "run_times": ["melt and quench of 2 cells with the learned potential PET-MAD, 64 runs (167 atoms): 3,159 to 6,174 s each on 4 vCPUs (AMD EPYC).", "r²SCAN relaxation in our DFT code, 128 runs (167 atoms): 173 to 892 s each on 16 vCPUs (AMD EPYC, Intel Xeon).", "HSE06 single point in our DFT code, 4 runs (167 atoms): 528 to 905 s each on 16 vCPUs (AMD EPYC)."]}